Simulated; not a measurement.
{"formula": "TbCd3", "space_group": "Cmcm", "property": "orbital make-up of the electronic states", "method": {"name": "r²SCAN, with Löwdin's projections of the states", "program": "our DFT code", "known_error": "In our tests on 61 crystals, our DFT code and VASP agreed within 0.05 eV on a centre and 1 point on a share nine times in ten, but another choice of orbitals often changes a share by 10 to 60% of itself, and typically moves a centre by 0.1 eV, or by 0.3 for an early metal's d and 0.7 for a metal's p."}, "notes": ["Our DFT code projects the states on free atoms' orbitals, made orthogonal by Löwdin's method, and our own script averages over energy, so counts and shares are approximate.", "A shell's centre is the mean energy of the middle 80% of its filled states, over all its element's atoms, and its marks are the means around their 10% and 90% points. Its count includes its share of the bonds, so a formally empty shell has one too.", "In our tests against measurement (in arXiv:1505.05245 and arXiv:2007.11150), r²SCAN put the d states of Zn and Cd 1.6 to 3.2 eV too high.", "Energies are from the Fermi level, and states are counted down to −17 eV. A shell may have gaps between its marks, so its centre is a mean and needn't be a level. Weight in a distant band can pull a mark far out, and the centre too.", "Densities of states are of both spins, and are converged to about 5%, except beside narrow peaks and in dips. Those at the Fermi level are averaged over about 0.1 eV, so beside a steep edge they take in its tail.", "The rest of the states lies in shells that aren't named, such as most elements' outer s, or in no orbital, as between the atoms. Most metals' empty p shells aren't projected on, so their neighbours' counts and shares take in part of that weight.", "The d shell of Tb is wide enough to take in part of the neighbours' states, so its weight in the filled states and at the Fermi level can be too high.", "The remaining notes are on the crystal's structure and ground state.", "Tb is calculated as trivalent, with its 4f electrons held in the core, so their moment and levels are left out. Its PAW file is pslibrary's, regenerated with an added f projector that was set by agreement with VASP."], "structure": {"cell": {"a": 7.028, "b": 10.953, "c": 4.845}, "sites": [["Tb", "4c", 0, 0.1394, 0.25], ["Cd", "4c", 0, 0.6732, 0.25], ["Cd", "8g", 0.2161, 0.4077, 0.25]], "relaxed_in": "r²SCAN", "starting_structure": "a measured one from the Crystallography Open Database"}, "values": {"filled_shells": {"Tb 5d": {"electrons_per_atom": 2.9, "centre_eV": -1.63, "lower_mark_eV": -5.2, "upper_mark_eV": -0.2}, "Cd 4d": {"electrons_per_atom": 10.0, "centre_eV": -9.09, "lower_mark_eV": -9.6, "upper_mark_eV": -8.6}}, "states_at_the_fermi_level_per_eV_per_atom": 0.45, "mean_states_per_eV_per_atom_in_ranges_from_the_fermi_level": {"−1.5 to 0 eV": 0.52, "−0.3 to 0 eV": 0.56, "0 to 0.3 eV": 0.42, "0 to 1.5 eV": 0.43}, "shares_at_the_fermi_level_percent": {"Tb 5d": 60, "Cd 4d": 2, "the rest": 39}, "states_at_the_fermi_level_per_eV_per_atom_of_its_element": {"Tb 5d": 1.08, "Cd 4d": 0.01}}, "ground_state": {"method": "r²SCAN", "program": "our DFT code", "energy_above_hull_meV_per_atom": 0, "magnetic_order_without_4f_moments": "none"}, "notes_on_the_results": {"notes": ["Within 1.5 eV of the Fermi level the density of states, per eV and atom and averaged over about 0.1 eV, is highest (0.65) at −0.75 eV. Within 1.5 eV of the Fermi level it is lowest (0.37) at +0.65 eV."]}, "run_times": {"this_property": ["Our DFT code, r²SCAN single point with density of states (8 atoms, 288 k-points, 1,694-point k-mesh for the density of states): 27 s on 16 vCPUs (AMD EPYC)."]}}